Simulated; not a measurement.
{"formula": "Ag14ZnAl", "space_group": "Amm2", "property": "Bader charges", "method": {"name": "r²SCAN, with Bader's analysis of the density", "program": "our DFT code", "known_error": "In our tests on over 100 crystals, our DFT code's and VASP's mean charges of an element differed by 0.01 e in the median, and by about 0.3 e at most, in perchlorates, where our DFT code's match a calculation with all the electrons."}, "notes": ["Sites are numbered by element in the order of the structure's list, and are given only where an element's atoms differ by 0.05 e or more.", "A Bader charge is not an oxidation state: in a salt it's usually smaller, and in an alloy it also counts how the atoms share the space.", "Our own script averages the atoms' charges, and gives any maximum of the density on a bond between two like atoms of a non-metal or metalloid to those atoms.", "Electrons between the atoms, as in an electride, count as an atom's unless the density has a maximum there."], "structure": {"cell": {"a": 9.418, "b": 5.837, "c": 9.871}, "sites": [["Ag", "2a", 0, 0, 0], ["Ag", "2a", 0, 0, 0.5004], ["Ag", "4c", 0.2494, 0, 0.1715], ["Ag", "4c", 0.2504, 0, 0.6718], ["Ag", "4d", 0, 0.2497, 0.7521], ["Ag", "4e", 0.5, 0.2499, 0.0971], ["Ag", "8f", 0.2583, 0.2501, 0.9194], ["Zn", "2b", 0.5, 0, 0.3453], ["Al", "2b", 0.5, 0, 0.8446]], "relaxed_in": "r²SCAN", "starting_structure": "a calculated one from the Alexandria database"}, "values": {"mean_charges_e": {"Ag": -0.08, "Zn": 0.22, "Al": 0.95}, "charges_of_unlike_sites_e": {"Ag1": -0.01, "Ag2": -0.02, "Ag3": -0.01, "Ag4": -0.06, "Ag5": -0.01, "Ag6": -0.2, "Ag7": -0.14}, "mean_basin_volumes_Å3": {"Ag": 17.5, "Zn": 14.3, "Al": 12.3}}, "ground_state": {"method": "r²SCAN", "program": "our DFT code", "energy_above_hull_meV_per_atom": 21, "magnetic_order": "none"}, "run_times": {"this_property": ["Our DFT code, r²SCAN single point with Bader charges (16 atoms, 864 k-points): 35 s on 16 vCPUs (AMD EPYC)."]}}